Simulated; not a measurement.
{"formula": "PbTaS2", "space_group": "P6_3/mmc", "property": "surface energy and work function", "of": {"face": "(1 0 -1 0)", "termination": "Ta, with Pb2S4 at 0.97 Å beneath it as cut"}, "method": {"name": "r²SCAN on a slab", "program": "dft", "known_error": "In our r²SCAN tests, work functions were 0.2 eV too low on average and up to 0.7 (37 faces of 16 crystals), and five elements' mean surface energies within 21% of measurement; compounds' are untested."}, "notes": ["The surface stress is rough: in our test on one face of a metal, it went from 0.8 to 1.9 N/m with the mesh and the thickness.", "The cut breaks 6.6 Pb–Pb (3.36 Å), 6.6 Ta–S (2.48 Å) and 6.6 Ta–Ta (3.36 Å) bonds per nm², for the two new faces together.", "The slab is bare and stoichiometric. A learned potential (PET-OMat) chose its cut and starting positions, from which r²SCAN relaxed it. A reconstruction may have been missed, and no other thickness was tried.", "The values leave out spin–orbit coupling."], "values": {"surface_energy_J_per_m2": 0.99, "work_function_eV": 4.11, "tensile_surface_stress_averaged_over_directions_N_per_m": 0.2, "outer_atoms_move_out_from_slab_middle_A": {"Ta": -0.31}}, "structure": {"cell": {"a": 3.362, "c": 17.92}, "sites": [["Pb", "2a", 0, 0, 0], ["Ta", "2c", "1/3", "2/3", 0.25], ["S", "4e", 0, 0, 0.1642]], "relaxed_in": "r²SCAN", "starting_structure": "a calculated one from the Materials Project", "slab": {"atoms": 32, "thickness_A": 11.6, "surface_cell": {"a": 3.36, "b": 17.92, "gamma": 90.0}}}, "ground_state": {"method": "r²SCAN", "program": "dft", "energy_above_hull_meV_per_atom": 0, "magnetic_order": "none"}, "notes_on_the_results": {"notes": ["Another cut of this face gives 1.04 J/m²."]}, "run_times": {"this_property": ["The learned potential PET-OMat, first guess at the structure, which DFT may not use (8 atoms): 8 s on 4 vCPUs (Intel Xeon).", "The learned potential PET-OMat, screening and relaxations of candidate slabs, 3 runs (at most 112 atoms): from 2.4 min (1 face) to 5.8 min (14 faces) on 16 vCPUs (AMD EPYC), summing to 11 min.", "r²SCAN relaxation in a fixed cell (8 atoms, 121 k-points, cell with vacuum, 4 steps): 14 s on 4 vCPUs (Intel Xeon 6975P-C).", "r²SCAN single point, 2 runs (8 atoms): 18 s (1,156 k-points) and 22 s (289 k-points, cell with vacuum) on 4 vCPUs (Intel Xeon 6975P-C).", "r²SCAN relaxation in a fixed cell, 5 runs (cell with vacuum): from 27 s (32 atoms, 33 k-points, 6 steps) to 3.7 min (64 atoms, 12 k-points, 6 steps) on 16 vCPUs, summing to 6.5 min.", "r²SCAN single point, 7 runs: from 29 s (32 atoms, 68 k-points, cell with vacuum) to 6.5 min (64 atoms, 27 k-points, cell with vacuum) on 16 vCPUs, summing to 14 min.", "r²SCAN single point, 2 runs (8 atoms): 2.1 min (1,564 k-points) and 2.2 min (1,173 k-points) on 4 vCPUs (Intel Xeon).", "Together these used 8.8 vCPU-hours.", "These runs were for 6 cuts of its faces together."]}}